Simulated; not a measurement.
{"what": "The passage of one Sb atom through graphene with a divacancy whose 4 rim atoms each carry one H.", "series": ["Metals through graphene with a divacancy whose 4 rim atoms each carry one H (the metal changes)", "Sb through openings in graphene (the opening changes)"], "method": "Plane-wave PAW DFT in our DFT code, with a smooth cutoff about 510 eV, Gaussian smearing of 0.05 eV, a dipole correction and a search for lower electronic states at each minimum and top. Structures, and every value that names no other method, are from r²SCAN+rVV10 on a shifted 2×2 k-mesh, at its own lattice constant. The values of HSE06+rVV10, rev-vdW-DF2, RPBE are single points at those structures, and not their own minima or saddles. HSE06's rVV10 has our DFT code's own fitted damping. RPBE has no dispersion. Each value under energies includes the change that r²SCAN+rVV10 gave on a shifted 4×4 k-mesh. The periodic cell is neutral, with one guest, and the sheet free-standing, with no substrate, metal film or field. Energies are static, with no zero-point or thermal terms, and with collinear spin and no spin–orbit coupling.", "search": "The learned potential PET-MAD-S 1.6 proposed the structures: it dropped the atom on up to ten spots of each face (or of one, where they're alike) and put it at 16 random places in the sheet, all within 2.5 Å of the defect's middle, and relaxed 8 ways through, of which 1 had its minima relaxed in DFT. The minima and tops given here were then relaxed in r²SCAN+rVV10, with every atom free and the cell fixed, the tops by a climbing elastic band. The atom was also dropped into the widest channel in r²SCAN+rVV10 itself. The path is the lowest over all those hops, which may be joined through copies by symmetry. Hops that looked far lower than the highest weren't climbed. No path was tried on which the atom stays behind in place of one of the sheet's, so a lower route may exist.", "lab_check": "The barriers are unchecked, as we found no measured one for a metal's passage through a known opening. Against related measurements, mostly on supported sheets or bulk crystals, r²SCAN+rVV10 missed two of our marks. Taking a top under the free atom's energy plus 0.3 eV as passable, it gave 4 of 5 reported outcomes (3 of them inferred with DFT's help), but not the only one that was blocked, Au at bilayer silica. For K on graphene it gave a binding 46% (0.46 eV) stronger, and a height just over 7% lower, than those on graphite, against marks of 25% and 7%. It met our marks on 6 bond lengths in graphene's holes (1.2% off on average; 4 are EXAFS fits of N-doped carbon powders) and on adatoms' sites and magnetism (5 of 6 right, but not Co's site).", "known_errors": "The search can miss a lower path or minimum. A second one, with other random starts and twice the effort, moved 5 of 58 random cases' barriers by over 0.1 eV: one down by 0.4 eV (53%), and four up by 8 to 14%. Another learned potential led DFT to a barrier over 0.1 eV lower in 2 of 27 (by 4 to 5%), and to such a deeper minimum in 1 of 28 (by 7% of its binding). Cells about twice as large moved 10 barriers by 0.05 eV on average (1.5% of their mean, but 45% of the smallest), and their binding energies by up to 7%, though the cases that depend most on the k-mesh weren't among them. In 4 cases VASP, on the same structures, differed by up to 0.02 eV in the barrier (at most 8%) and up to 0.13 eV in the binding energy (29% of that one).", "definitions": "A minimum counts if the guest has pulled none of the sheet's atoms from its place and lies within 3.3 Å of the defect's axis, or else only where no other was found. A landing is the lowest such one that an atom dropped from that side relaxed into, which can lie within the sheet, or at which the proposed paths stopped at over 0.5 Å from the middle on that side, if the way from there has the same top. A barrier is the path's top over that landing, so it leaves out the energy to get away again afterwards. The binding energy is the free atom's and the empty sheet's, less that of the deepest minimum that counts, which needn't lie on the path. A height is over the sheet's middle plane, as that lies about the atom. The solid metal is rhombohedral Sb.", "empty_sheet": {"cell": "C70H4", "unstrained_lattice_constant_A": 2.455, "faces_are_alike": true, "widest_straight_channel_radius_to_the_nuclei_A": 1.35, "buckling_A": 1.16, "cell_moment_muB": {"r²SCAN+rVV10": 0.0, "HSE06+rVV10": 0.0, "rev-vdW-DF2": 0.0, "RPBE": 0.0}, "work_function_of_the_upper_face_eV": 4.27, "about": "This is the lowest form that was found from starts near the plain cut. One whose atoms have hopped to other sites could be lower.", "largest_move_as_the_opening_relaxed_A": 1.48}, "free_atom_moment_muB": {"r²SCAN+rVV10": 3.0, "HSE06+rVV10": 3.0, "rev-vdW-DF2": 3.0, "RPBE": 3.0}, "energies": {"barrier_from_above_eV": {"r²SCAN+rVV10": 2.76, "HSE06+rVV10": 2.64, "rev-vdW-DF2": 2.71, "RPBE": 2.76}, "binding_energy_eV": {"r²SCAN+rVV10": 0.15, "HSE06+rVV10": 0.21, "rev-vdW-DF2": 0.37, "RPBE": -0.19}, "top_over_the_free_atom_eV": {"r²SCAN+rVV10": 2.61, "HSE06+rVV10": 2.43, "rev-vdW-DF2": 2.34, "RPBE": 2.95}, "deepest_minimum_over_the_solid_metal_eV": {"r²SCAN+rVV10": 2.64}, "top_over_the_solid_metal_eV": {"r²SCAN+rVV10": 5.4}, "deepest_minimum_over_an_adatom_on_the_perfect_sheet_eV": {"r²SCAN+rVV10": 0.02, "HSE06+rVV10": -0.02, "rev-vdW-DF2": -0.19, "RPBE": 0.11}, "top_over_an_adatom_on_the_perfect_sheet_eV": {"r²SCAN+rVV10": 2.78, "HSE06+rVV10": 2.62, "rev-vdW-DF2": 2.52, "RPBE": 2.87}}, "agreement": {"barrier_from_above": "The 4 functionals span 0.12 eV (4% of r²SCAN+rVV10's value), and agree on the sign.", "binding_energy": "The 4 functionals span 0.56 eV (373% of r²SCAN+rVV10's value), and differ in sign.", "top_over_the_free_atom": "The 4 functionals span 0.61 eV (23% of r²SCAN+rVV10's value), and agree on the sign."}, "rates": {"about": "log₁₀ of the passages a second of an atom at the upper landing, by Arrhenius's law with an assumed, and not calculated, attempt frequency of 10¹³ per second. It leaves out getting away on the far side, and the atom's leaving by easier ways.", "at_100_C": {"r²SCAN+rVV10": -24.3, "HSE06+rVV10": -22.7, "rev-vdW-DF2": -23.6, "RPBE": -24.3, "spread_in_decades": 1.6}, "at_400_C": {"r²SCAN+rVV10": -7.7, "HSE06+rVV10": -6.8, "rev-vdW-DF2": -7.3, "RPBE": -7.7, "spread_in_decades": 0.9}}, "landing_from_above": {"height_A": 2.48, "nearest_neighbours_A": {"C": [2.29, 2.35]}, "guest_hirshfeld_moment_muB": 0.98, "guest_bader_charge_e": 0.39, "largest_move_of_a_sheet_atom_A": 0.36, "cell_moment_muB": {"r²SCAN+rVV10": 1.0, "HSE06+rVV10": 1.0, "rev-vdW-DF2": 1.0, "RPBE": 1.0}, "work_function_of_the_upper_face_eV": 4.12}, "top_of_the_path": {"height_A": 0.0, "nearest_neighbours_A": {"C": [2.19, 2.19, 2.19, 2.19]}, "guest_hirshfeld_moment_muB": 0.76, "guest_bader_charge_e": 1.24, "largest_move_of_a_sheet_atom_A": 1.29, "cell_moment_muB": {"r²SCAN+rVV10": 1.0, "HSE06+rVV10": 1.0, "rev-vdW-DF2": 1.0, "RPBE": 1.0}, "work_function_of_the_upper_face_eV": 4.07, "energy_of_bending_the_sheet_alone_eV": 6.12}, "path": {"about": "From above to below, in r²SCAN+rVV10, without the finer mesh. Energies count from the landing from above, and the images' include the smearing's entropy.", "steps": [{"minimum_eV": 0.0, "height_A": 2.48, "nearest_neighbours_A": {"C": [2.29, 2.35]}}, {"hop": "not climbed, as it looked far lower than the highest"}, {"minimum_eV": 0.28, "height_A": 2.31, "nearest_neighbours_A": {"C": [2.33, 2.41]}}, {"hop": "a copy of another by symmetry", "top_eV": 1.9, "images_height_A": [2.31, 2.3, 1.74, 1.84, 1.59, 1.56], "images_eV": [0.28, 0.32, 1.9, 0.79, 1.26, 0.57], "images_cell_moment_muB": [1.0, 1.0, 1.0, 1.0, 1.0, 1.0], "its_dips_relaxed": [{"minimum_eV": 0.69, "height_A": 1.87, "nearest_neighbours_A": {"C": [2.2, 2.21]}}]}, {"minimum_eV": 0.57, "height_A": 1.56, "nearest_neighbours_A": {"C": [2.21, 2.21]}}, {"hop": "climbed", "top_eV": 2.7, "images_height_A": [1.56, 1.21, 0.0, -1.03, -1.38, -1.56], "images_eV": [0.57, 0.98, 2.7, 1.37, 0.71, 0.57], "images_cell_moment_muB": [1.0, 1.0, 1.0, 1.0, 1.0, 1.0]}, {"minimum_eV": 0.57, "height_A": -1.56, "nearest_neighbours_A": {"C": [2.21, 2.21]}}, {"hop": "climbed", "top_eV": 1.9, "images_height_A": [-1.56, -1.59, -1.84, -1.74, -2.3, -2.31], "images_eV": [0.57, 1.26, 0.79, 1.9, 0.32, 0.28], "images_cell_moment_muB": [1.0, 1.0, 1.0, 1.0, 1.0, 1.0], "its_dips_relaxed": [{"minimum_eV": 0.69, "height_A": -1.87, "nearest_neighbours_A": {"C": [2.2, 2.21]}}]}, {"minimum_eV": 0.28, "height_A": -2.31, "nearest_neighbours_A": {"C": [2.33, 2.41]}}, {"hop": "not climbed, as it looked far lower than the highest"}, {"minimum_eV": 0.0, "height_A": -2.48, "nearest_neighbours_A": {"C": [2.29, 2.35]}}], "crosses_this_far_from_the_axis_A": 0.0}, "structures": {"about": "Cartesian positions in Å, from r²SCAN+rVV10, of the guest and of 24 of the sheet's atoms about its way.", "cell": [[14.728, 0.0, 0.0], [-7.364, 12.755, 0.0], [0.0, 0.0, 14.0]], "empty": ["C -1.83 2.49 0.25", "C -0.61 1.87 0.58", "C -1.84 3.91 0.16", "C 0.61 -1.87 -0.58", "C 1.83 -2.49 -0.25", "C 1.92 0.40 0.58", "C 3.07 -0.34 0.25", "C 0.61 2.52 0.52", "C 1.87 1.79 0.52", "C 0.62 3.92 0.30", "C 3.05 -1.76 0.00", "C 4.30 0.36 0.16", "C 3.08 2.50 0.30", "C -3.08 -2.50 -0.30", "C -3.07 0.34 -0.25", "C -1.92 -0.40 -0.58", "C -3.05 1.76 0.00", "C -0.62 -3.92 -0.30", "C -1.87 -1.79 -0.52", "C -0.61 -2.52 -0.52", "H -1.04 0.14 -0.86", "H -0.64 0.83 0.86", "H 1.04 -0.14 0.86", "H 0.64 -0.83 -0.86"], "landing_from_above": ["Sb 2.16 1.28 3.04", "C -1.83 2.48 0.17", "C -0.61 1.86 0.52", "C -1.84 3.90 0.09", "C 0.61 -1.85 -0.48", "C 1.82 -2.48 -0.17", "C 1.96 0.37 0.94", "C 3.09 -0.36 0.39", "C 0.60 2.52 0.53", "C 1.87 1.83 0.77", "C 0.62 3.92 0.28", "C 3.05 -1.74 0.07", "C 4.31 0.35 0.27", "C 3.10 2.51 0.43", "C -3.09 -2.50 -0.32", "C -3.07 0.34 -0.30", "C -1.93 -0.40 -0.62", "C -3.05 1.76 -0.08", "C -0.62 -3.91 -0.30", "C -1.87 -1.79 -0.52", "C -0.61 -2.51 -0.49", "H -1.04 0.13 -0.91", "H -0.64 0.82 0.81", "H 1.03 -0.15 1.03", "H 0.63 -0.79 -0.70"], "top_of_the_path": ["Sb 0.00 0.00 0.00", "C -1.83 2.49 0.34", "C -0.63 1.87 0.95", "C -1.84 3.89 0.26", "C 0.63 -1.87 -0.95", "C 1.84 -2.49 -0.34", "C 1.94 0.39 0.95", "C 3.07 -0.34 0.34", "C 0.67 2.58 0.84", "C 1.90 1.87 0.84", "C 0.64 3.95 0.53", "C 3.02 -1.74 0.00", "C 4.29 0.36 0.26", "C 3.10 2.53 0.53", "C -3.10 -2.53 -0.53", "C -3.07 0.34 -0.34", "C -1.94 -0.39 -0.95", "C -3.02 1.74 0.00", "C -0.64 -3.95 -0.53", "C -1.90 -1.87 -0.84", "C -0.67 -2.58 -0.84", "H -1.71 0.00 -1.95", "H -0.85 1.49 1.95", "H 1.72 0.00 1.95", "H 0.85 -1.49 -1.95"]}, "run_times": ["relaxation with r²SCAN+rVV10 in our DFT code (2 atoms): 4 s on 8 vCPUs (AMD EPYC).", "starting structures, relaxed by the learned potential PET-MAD-S 1.6 (74 atoms): 76 s on 4 vCPUs (AMD EPYC).", "r²SCAN+rVV10 relaxations in our DFT code, with searches for lower electronic states, 22 runs (74 to 75 atoms): 94 to 650 s each on 16 vCPUs (AMD EPYC, Intel Xeon).", "a search for resting places and paths, by the learned potential PET-MAD-S 1.6 (75 atoms): 1,482 s on 8 vCPUs (Intel Xeon).", "r²SCAN+rVV10 climbing elastic band in our DFT code, with a search for lower electronic states at its top, 3 runs (75 atoms): 884 to 1,146 s each on 16 vCPUs (AMD EPYC).", "single points in our DFT code, with searches for lower electronic states, by r²SCAN+rVV10, rev-vdW-DF2, RPBE, 4 runs (1 to 75 atoms): 46 to 448 s each on 16 vCPUs (AMD EPYC).", "HSE06+rVV10 single point in our DFT code, started from r²SCAN+rVV10's, with searches for lower electronic states, 3 runs (74 to 75 atoms): 23 to 33 s each on one H200.", "single points in our DFT code, with searches for lower electronic states, by r²SCAN+rVV10 (74 atoms): 127 s on 16 vCPUs (AMD EPYC).", "HSE06+rVV10 single point in our DFT code, started from r²SCAN+rVV10's, with searches for lower electronic states (1 atoms): 23 s on one H100.", "r²SCAN+rVV10 relaxation of the solid metal in our DFT code (2 atoms): 12 s on 8 vCPUs (AMD EPYC)."]}